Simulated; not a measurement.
{"formula": "V3Ge", "space_group": "Pm-3n", "property": "the elastic constants, and the bulk, shear and Young's moduli", "method": {"name": "small strains, starting from the crystal as relaxed in LAK", "program": "VASP 6.6.1", "run_in": "LAK", "as_run": ["VASP strained the relaxed crystal, in LAK."], "in_general": "The cell is strained slightly along each independent direction, its atoms are relaxed, and the elastic constants are read from the stresses, in the ground state's own method and magnetic order. The moduli are Hill's means for a dense polycrystal at 0 K. They say how a perfect crystal gives at first, and nothing of when it yields or breaks. Our DFT code, VASP or ABINIT gives the forces and stresses, and our own scripts fit the constants to them. Outside our DFT code they also relax the atoms, and they correct VASP's stress for its cutoff."}, "notes": ["VASP strained the relaxed crystal, in LAK."], "structure": {"cell": {"a": 4.86}, "sites": [["V", "6c", 0.25, 0, 0.5], ["Ge", "2a", 0, 0, 0]], "relaxed_in": "LAK", "starting_structure": "a measured one from the Crystallography Open Database"}, "values": {"bulk_modulus_in_GPa": null, "shear_modulus_in_GPa": null, "Young's_modulus_in_GPa": null}, "notes_on_the_results": {"notes": ["Stiffness: no result. A strained cell's calculation didn't finish."]}, "run_times": {"this_calculation": ["The learned potential PET-OMat, finite-difference Hessian to precondition DFT's relaxation, 4 runs (8 atoms): 8 to 9 s each on 4 vCPUs (Intel Xeon), summing to 33 s.", "VASP, LAK relaxation in a fixed cell for the elastic constants, 3 runs (8 atoms, 14×14×14 k-mesh, spin-polarised): from 2.6 h (7 steps) to 3.2 h (5 steps) on 32 vCPUs, summing to 8.9 h.", "VASP, LAK relaxation in a fixed cell for the elastic constants, unfinished (8 atoms, 14×14×14 k-mesh, spin-polarised): 5.0 h on 32 vCPUs (AMD EPYC).", "Together these used 446 vCPU-hours."]}}